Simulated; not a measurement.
{"film": "amorphous In–Ga oxide (In:Ga = 1:5)", "defect": "one added H", "method": "Plane-wave PAW DFT in VASP 6.6.1, with the potentials In_d, Ga_d_GW, Zn, O and H, at 450 eV, in a periodic amorphous cell of about 72 metal atoms, made self-consistent at the one k-point (¼, ¼, ¼). Each run begins with a rough one in PBEsol, which in a charged cell gives a BRMIX warning, as it starts from neutral atoms. Every run is a single point at a structure that r²SCAN relaxed in our DFT code, in a cell that a learned potential had quenched. A defect's structure is a minimum from a search about one site. It needn't be the lowest there, nor its charge the stable one. The cell has one defect for about 100 O, and a uniform background cancels any charge. Its O are matched to the perfect film's by the least movement, which also names any vacant site, and a distance from the defect is from the nearest of that site and its H. r²SCAN and LAK are meta-GGAs, and HSE06 is a screened hybrid. A shift is a core electron's binding energy, as XPS sees it, less its element's mean in the perfect cell. An initial-state shift has no hole, and is that of the depth of r²SCAN's 1s level, for the metals too. A shift with the hole comes from the cost in total energy of taking an electron from one atom's O 1s, In 3d, Ga 2p or Zn 2p shell and out of the cell, while the valence electrons relax, without spin, and the atoms and the other core electrons are held. That cost less the 1s level's depth is set against its mean over eight O, or two atoms of that metal, drawn at random from the perfect cell, and the difference is added to the initial-state shift. A defect's cell is aligned with the perfect one on the levels of the half of the atoms that lie furthest from the defect. The atoms described are any hydroxyl's O, the nearest metal to any H on metal and, where electrons are trapped, the nearby metal or pair of metals whose spheres gain most s electrons in r²SCAN. Beside an H, those must also match the metals that hold the electrons in our DFT code. If that leaves no O or no metal, the most changed one is added, which is that within 4 Å whose 1s level the defect moves most, up or down. In, Ga and Zn count as bonded to O within 2.65, 2.35 and 2.5 Å, and to H within 2.45, 2.2 and 2.25, and H to O within 1.3.", "film's_making": "The film is modelled by 8 cubic, periodic and stoichiometric cells of 180 atoms, with no surface and no hydrogen of their own. A learned potential cooled each from a melt, at 10 K/ps from 1,900 to 700 K, at no pressure. r²SCAN relaxed the cells to zero pressure, though a cube keeps a shear stress of about 1 GPa, and aged them: it put a vacancy (neutral, and +2) or a proton at each O, or a hydride beside each metal atom, relaxed, undid that and relaxed again, and kept any form that was over 0.04 eV lower with no O–O or metal–metal bond. A wider search can still find lower ones. A sputtered or ALD film isn't made so, and its structure may differ.", "known_errors": "An initial-state shift can have the wrong sign beside a defect: in our first 450 or so defects, r²SCAN's hole added 0.4 to 1.0 eV at a hydroxyl, and took 0.3 to 1.0 eV from a metal with trapped electrons, 0.2 ± 0.1 from a hydride's metal and 0.1 ± 0.2 from an O beside a vacancy. Beside a charged defect that was alone, with no free carriers, the shifts would be roughly 0.2 eV higher for each positive charge and lower for each negative one, which can be 100% of them, and that isn't added. The few drawn atoms leave the zero of the shifts with a hole unsure by about 0.04 eV, or 8% of a shift of 0.5 eV. In five defects' cells, a cutoff of 600 eV or four k-points moved r²SCAN's shifts by at most 0.01 eV, or 2% of their mean size. Between gases, such shifts were within about 5% of those of PySCF with all electrons, though each metal had only two or three gases. No larger cell was tried, and no second code has repeated a film.", "lab_check": "Against hydroxyls' measured O 1s shifts in eight crystalline hydroxides and oxyhydroxides, r²SCAN's were 14% (0.16 eV) off on average, mostly too small, which passes our bar of 25%. LAK's and HSE06's were 12% off. In amorphous InGaZnO₄, ZnGa₂O₄ and ZnAl₂O₄, seven separations of O 1s from a metal's line, less the same in that metal's own oxide, were 92% (0.23 eV) off in r²SCAN, which misses that bar, though the sources themselves scatter by 0.1 to 0.3 eV. The shifts of metal–metal bonds in GaSe and InSe had the right sign and were 33% too small, but are too few for a test. No shift at a vacancy or a hydride was checked.", "series": "XPS shifts: added H atoms in amorphous In–Ga oxide (In:Ga = 1:5)", "cell": {"name": "cell 6, site 101", "atoms_with_no_defect": "In12 Ga60 O108", "side_Å": 13.13, "film's_density_g/cm³": 5.5}, "charge": "−1", "hydrogen_is": "a hydroxyl", "atoms_within_4_Å_of_the_defect_or_described_below,_by_their_numbers_in_this_cell,_xyz_in_Å": "H 180: 0.00 0.00 0.00; O 137: -0.35 0.86 0.30; O 129: 0.48 -1.98 0.48; Ga 50: 0.39 1.51 1.93; O 156: 2.05 0.44 1.45; Ga 58: -0.92 2.24 -0.85; Ga 15: 2.02 -1.41 1.38; O 101: -2.54 -0.56 -1.15; O 149: 2.35 0.80 -1.47; Ga 26: 0.61 -2.70 -1.24; Ga 34: -3.16 0.55 0.15; O 166: 1.74 -1.71 -2.31; Ga 44: 3.09 1.38 0.15; O 172: -0.16 0.67 3.47; O 122: -2.68 2.29 -0.35; O 86: -2.91 0.76 1.96; Ga 24: -2.45 -2.43 -1.09; O 109: -0.99 -2.83 -2.05; O 91: -1.40 2.12 -2.64; O 108: -1.04 2.98 1.90; In 5: -0.64 -2.99 2.09; O 174: 0.26 3.60 -0.90; O 133: -2.34 -2.81 0.74; In 4: -1.91 -0.69 3.23; O 167: 1.49 3.01 2.02; O 159: 3.21 -2.28 0.25", "about_this_form": ["Its H is bonded as at charge +1, and metals nearby trap the two further electrons. Except in Ga-rich films with no In, such forms nearly always lie over their site's form at +1 in HSE06, even with the Fermi level at the conduction edge.", "The film doesn't go back once this defect is undone, so its changes include a lasting rearrangement."], "atoms": [{"line": "O 1s of atom 137", "is": "a hydroxyl's O", "neighbours_(and_how_many_O_each_metal_has)": "Ga at 1.89 Å (4 O), Ga at 1.91 Å (5 O); H at 0.972 Å", "from_the_defect_Å": 0.97, "in_the_perfect_film": "Ga at 1.84 Å (4 O), Ga at 1.88 Å (4 O), Ga at 1.95 Å (4 O)", "moved_from_there_Å": 0.49, "initial-state_shift_in_r²SCAN_eV": 1.26, "of_which_the_change_from_the_perfect_film_eV": 0.98, "shift_with_the_hole_eV": {"r²SCAN": 1.94, "LAK": 2.08, "HSE06": 1.97}}, {"line": "In 3d of atom 4", "is": "a metal with a share of the trapped electrons", "neighbours": "O at 2.15, 2.17 and 2.23 Å; nearest metal In at 2.86 Å", "from_the_defect_Å": 3.82, "in_the_perfect_film": "O at 2.07, 2.09, 2.10, 2.18 and 2.29 Å; nearest metal Ga at 3.24 Å", "moved_from_there_Å": 1.33, "s_electrons_gained_in_r²SCAN": 0.24, "initial-state_shift_in_r²SCAN_eV": 0.04, "of_which_the_change_from_the_perfect_film_eV": -0.28, "shift_with_the_hole_eV": {"r²SCAN": -0.56, "LAK": -0.58, "HSE06": -0.58}}, {"line": "In 3d of atom 5", "is": "a metal with a share of the trapped electrons", "neighbours": "O at 2.18, 2.19, 2.19, 2.21 and 2.53 Å; nearest metal In at 2.86 Å", "from_the_defect_Å": 3.7, "in_the_perfect_film": "O at 2.13, 2.13, 2.13, 2.15, 2.27 and 2.60 Å; nearest metal Ga at 3.10 Å", "moved_from_there_Å": 0.4, "s_electrons_gained_in_r²SCAN": 0.07, "initial-state_shift_in_r²SCAN_eV": 0.17, "of_which_the_change_from_the_perfect_film_eV": -0.01, "shift_with_the_hole_eV": {"r²SCAN": -0.33, "LAK": -0.35, "HSE06": -0.37}}], "other_atoms_within_4_Å": {"columns": "the atom (and its neighbours), its distance from the defect in Å, its initial-state shift in r²SCAN, and the change in that from the perfect film, in eV", "rows": ["O 129 (InGa2) 2.09 0.15 0.07", "Ga 50 (5 O, was 4 O) 2.48 0.29 -0.14", "O 156 (Ga3) 2.55 0.36 -0.43", "Ga 58 (4 O) 2.57 -0.06 -0.02", "Ga 15 (4 O) 2.82 0.26 -0.02", "O 101 (InGa2) 2.85 -0.12 0.19", "O 149 (InGa2) 2.89 -0.27 0.01", "Ga 26 (4 O) 3.03 -0.48 -0.19", "Ga 34 (4 O) 3.21 -0.12 0.32", "O 166 (InGa2) 3.36 -0.06 -0.03", "Ga 44 (4 O) 3.39 0.14 -0.02", "O 172 (InGa2) 3.54 0.33 -0.37", "O 122 (Ga3, was Ga2) 3.54 -0.55 0.75", "O 86 (InGa2, was In2Ga) 3.59 -0.09 0.21", "Ga 24 (4 O) 3.62 -0.73 -0.23", "O 109 (Ga2, was InGa2) 3.63 -1.01 -0.62", "O 91 (In2Ga2, was InGa2) 3.66 -0.65 -0.32", "O 108 (Ga3) 3.68 -0.14 -0.33", "O 174 (InGa2) 3.72 -0.16 -0.05", "O 133 (InGa2) 3.73 -0.47 -0.13", "O 167 (Ga3) 3.92 0.07 -0.34", "O 159 (InGa2) 3.95 0.39 0.03"]}, "initial-state_shifts_in_r²SCAN_of_the_cell's_107_O_other_than_a_hydroxyl's": {"mean_change_from_the_perfect_film_of_the_15_within_4_Å_eV": -0.09, "greatest_eV": {"here": 0.73, "at_the_same_sites_in_the_perfect_film": 0.89}, "number_over_+0.8_eV": {"here": 0, "at_the_same_sites_in_the_perfect_film": 1}}, "rough_addition_to_the_shifts_beside_the_defect_if_it_were_alone,_with_no_background_or_free_carriers,_as_a_point_charge_in_the_film's_calculated_static_permittivity_eV": -0.22, "mean_seconds_for_one_hole_on_16_vCPUs,_with_the_last_two_starting_from_r²SCAN's_orbitals": {"the start in PBEsol": 340, "r²SCAN": 568, "LAK": 705, "HSE06": 3383}, "run_times": ["r²SCAN ground state, with core levels and field gradients, in VASP, 2 runs (180 to 181 atoms): 748 to 957 s each on 16 vCPUs (AMD EPYC, Intel Xeon).", "single points with a core hole in r²SCAN, then LAK, then HSE06, in VASP, 3 runs (181 atoms): 3,992 to 6,976 s each on 16 vCPUs (AMD EPYC, Intel Xeon).", "LAK ground state, with core levels and field gradients, in VASP (181 atoms): 1,089 s on 16 vCPUs (Intel Xeon).", "HSE06 ground state, with core levels and field gradients, in VASP (181 atoms): 3,349 s on 16 vCPUs (AMD EPYC)."]}